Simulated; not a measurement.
{"series": "Loss of NEtMe from MMe2(NEtMe) as a radical, in the gas", "what_changes": "the central atom, M", "about": "These values are gathered from the members' own records, and the series may have further members that aren't given here. A pair of members is compared in the methods that have both. The methods disagree on it if two put it in opposite orders, each by more than any stated margin, and it's otherwise too close to tell if one is within that margin. Signs are counted likewise. A percentage is null where the mean size is within the margin. Agreement between methods doesn't show that they're right.", "quantities": [{"quantity": "the reaction's enthalpy at 298 K, in kJ/mol", "methods_and_checks": ["Single points, in Gaussian bases, on PBE0-D3(BJ) structures, with shared vibrational and spin–orbit terms. CCSD(T) is in a triple-zeta basis, with MP2's correction to quadruple zeta. A member may never have been made. The check that follows covers only the members that are marked as within it. On 36 measured main-group bond enthalpies (nearly all to H, halogens or alkyls, and none of them to Ga or In), ωB97M-V is off by a mean of 10 kJ/mol (3.1%), and passes the marks that were set beforehand."], "members": [{"member": "BMe2(NEtMe)", "ωB97M-V": 517.4, "PBE0-D3(BJ)": 494.5, "r²SCAN-D4": 473.8, "ωB97M(2)": 522.0, "CCSD(T)": 518.5}, {"member": "AlMe2(NEtMe)", "ωB97M-V": 402.1, "PBE0-D3(BJ)": 372.8, "r²SCAN-D4": 365.4, "ωB97M(2)": 402.3, "CCSD(T)": 401.3}, {"member": "GaMe2(NEtMe)", "ωB97M-V": 330.3, "PBE0-D3(BJ)": 317.3, "r²SCAN-D4": 308.0, "ωB97M(2)": 342.2, "CCSD(T)": 345.8}, {"member": "InMe2(NEtMe)", "ωB97M-V": 262.1, "PBE0-D3(BJ)": 246.7, "r²SCAN-D4": 235.4, "ωB97M(2)": 270.7, "CCSD(T)": 270.9}, {"member": "PMe2(NEtMe)", "ωB97M-V": 293.3, "PBE0-D3(BJ)": 274.5, "r²SCAN-D4": 256.1, "ωB97M(2)": 297.8, "CCSD(T)": 291.2}, {"member": "AsMe2(NEtMe)", "ωB97M-V": 234.1, "PBE0-D3(BJ)": 224.8, "r²SCAN-D4": 209.8, "ωB97M(2)": 246.7, "CCSD(T)": 241.4}, {"member": "SbMe2(NEtMe)", "ωB97M-V": 217.1, "PBE0-D3(BJ)": 207.8, "r²SCAN-D4": 194.2, "ωB97M(2)": 228.3, "CCSD(T)": 224.9}, {"member": "BiMe2(NEtMe)", "ωB97M-V": 173.4, "PBE0-D3(BJ)": 167.5, "r²SCAN-D4": 158.3, "ωB97M(2)": 186.2, "CCSD(T)": 186.6}], "agreement": {"margin": 4.0, "all methods": {"on_each_member's_sign": {"agree": 8, "disagree": 0}, "on_each_pair's_order": {"agree": 28, "disagree": 0}}, "PBE0-D3(BJ) against ωB97M-V": {"on_each_member's_sign": {"agree": 8, "disagree": 0}, "on_each_pair's_order": {"agree": 28, "disagree": 0}, "mean_difference": -15.5, "mean_absolute_difference_as_percent_of_the_mean_size": 5.1, "mean_absolute_difference_in_changes_between_members_as_percent_of_their_mean_size": 7.2}, "r²SCAN-D4 against ωB97M-V": {"on_each_member's_sign": {"agree": 8, "disagree": 0}, "on_each_pair's_order": {"agree": 28, "disagree": 0}, "mean_difference": -28.6, "mean_absolute_difference_as_percent_of_the_mean_size": 9.4, "mean_absolute_difference_in_changes_between_members_as_percent_of_their_mean_size": 8.7}, "ωB97M(2) against ωB97M-V": {"on_each_member's_sign": {"agree": 8, "disagree": 0}, "on_each_pair's_order": {"agree": 28, "disagree": 0}, "mean_difference": 8.3, "mean_absolute_difference_as_percent_of_the_mean_size": 2.7, "mean_absolute_difference_in_changes_between_members_as_percent_of_their_mean_size": 4.2}, "CCSD(T) against ωB97M-V": {"on_each_member's_sign": {"agree": 8, "disagree": 0}, "on_each_pair's_order": {"agree": 28, "disagree": 0}, "mean_difference": 6.35, "mean_absolute_difference_as_percent_of_the_mean_size": 2.3, "mean_absolute_difference_in_changes_between_members_as_percent_of_their_mean_size": 5.9}}}, {"quantity": "the length of the bond that breaks, in Å", "methods_and_checks": ["Relaxed in PBE0-D3(BJ), in the DFT code. On 33 measured gas-phase bond lengths, PBE0-D3(BJ) is off by a mean of 0.009 Å (0.5%), and passes the marks that were set beforehand."], "members": [{"member": "BMe2(NEtMe)", "PBE0-D3(BJ)": 1.405}, {"member": "AlMe2(NEtMe)", "PBE0-D3(BJ)": 1.781}, {"member": "GaMe2(NEtMe)", "PBE0-D3(BJ)": 1.825}, {"member": "InMe2(NEtMe)", "PBE0-D3(BJ)": 2.036}, {"member": "PMe2(NEtMe)", "PBE0-D3(BJ)": 1.701}, {"member": "AsMe2(NEtMe)", "PBE0-D3(BJ)": 1.854}, {"member": "SbMe2(NEtMe)", "PBE0-D3(BJ)": 2.038}, {"member": "BiMe2(NEtMe)", "PBE0-D3(BJ)": 2.181}]}]}